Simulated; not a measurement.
{"formula": "RbReO2F4", "space_group": "P-42_1m", "property": "band gap", "method": {"name": "HSE06, without phonons or spin–orbit coupling, but for the values that name the coupling", "program": "dft"}, "notes": ["The change that spin–orbit coupling makes to the gap is from HSE06 made self-consistent with it.", "The remaining notes are on the crystal's structure and ground state.", "The crystal lies 14 meV per atom above another structure of this formula, one built by analogy with a form of LiReO₂F₄, in space group Cm."], "caution": "The crystal's structure or ground state is in some doubt; see the notes after the results.", "values": {"band_gap_eV": 5.09, "gap_type": "indirect, but nearly direct", "valence_top_at": "Z", "conduction_bottom_at": "M", "least_direct_gap_eV": 5.11, "least_direct_gap_at": "A", "band_gap_with_spin_orbit_eV": 4.97, "gap_type_with_spin_orbit": "direct, or nearly so", "least_direct_gap_with_spin_orbit_eV": 4.97}, "structure": {"cell": {"a": 5.705, "c": 9.448}, "sites": [["Rb", "2c", 0, 0.5, 0.1169], ["Re", "2c", 0, 0.5, 0.686], ["O", "4e", 0.1639, 0.6639, 0.5752], ["F", "4e", 0.1549, 0.6549, 0.8522], ["F", "4e", 0.2714, 0.7714, 0.281]], "relaxed_in": "r²SCAN+rVV10", "starting_structure": "a calculated one, made by putting other elements into a structure from the Materials Project or the Crystallography Open Database and relaxing it with the learned potential PET-OMat"}, "ground_state": {"method": "r²SCAN+rVV10", "program": "dft", "energy_above_hull_meV_per_atom": 14, "band_gap_eV": 3.82, "band_gap_with_spin_orbit_eV": 3.7, "magnetic_order": "none"}, "notes_on_the_results": {"notes": ["The remaining notes are on the crystal's structure and ground state.", "The crystal's relaxation moved far from the starting structure."], "on_the_method": {"known_error": "In our tests on 35 oxides of early transition metals to which it gave over 4 eV, HSE06's gap was always wider than the measured one, mostly an edge of absorption, by 1.0 eV on average."}}, "run_times": {"this_property": ["HSE06 single point with band energies, 2 runs (16 atoms, 18 k-points): 8 s (bands at 4 k-points) and 10 s (bands at 3 k-points) on 16 vCPUs (AMD EPYC).", "HSE06+SOC single point with band energies (16 atoms, 18 k-points, bands at 3 k-points): 2.8 min on 16 vCPUs (Intel Xeon).", "Together these used 49 vCPU-minutes."]}}